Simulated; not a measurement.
{"material": "amorphous Hf₆₇Si₂₈Al₅ oxynitride with 50% N", "nominal_atomic_percent": {"Al": 1.94, "Hf": 25.97, "N": 30.62, "O": 30.62, "Si": 10.85}, "how_its_cells_were_made": "The learned potential PET-MAD-S 1.6 cooled 6 melts of about 98 atoms (starting temperature 4200 to 4500 K) at 93 to 99 K/ps, with its pressure corrected to DFT's, to 45% of their starting temperature, and then to 300 K in a few ps. VASP, in r²SCAN+rVV10 without spin, then relaxed each glass's atoms and volume at 0 K. Springs kept the hot anions from pairing. So fast a quench leaves more disorder than a real glass has, and the composition may really crystallise or unmix.", "cell": "Number 6 of 6. One cell's values scatter about the glass's.", "atoms_in_the_cell": {"Al": 1, "Hf": 27, "N": 31, "O": 31, "Si": 11}, "structure": {"method": "A learned potential's quench, last relaxed in r²SCAN+rVV10 by our DFT code.", "cubic_cell_side_angstrom": 10.837, "positions_angstrom": {"Al": [[5.33, 9.25, 5.47]], "Hf": [[0.66, 6.45, 3.01], [0.94, 9.7, 6.41], [5.16, 0.22, 7.68], [6.5, 6.19, 6.76], [9.17, 6.61, 8.74], [3.42, 8.01, 8.17], [1.37, 7.15, 10.58], [1.26, 1.06, 4.23], [6.46, 7.81, 9.64], [7.06, 9.59, 2.38], [9.68, 2.26, 10.21], [1.28, 10.82, 0.48], [2.3, 4.59, 9.73], [9.89, 9.68, 8.9], [4.34, 2.08, 10.16], [3.81, 3.73, 6.97], [6.55, 3.96, 8.85], [6.38, 3.49, 4.79], [3.06, 4.47, 3.95], [9.25, 5.62, 5.15], [9.32, 0.96, 2.58], [1.11, 3.0, 1.54], [5.71, 6.77, 3.74], [3.03, 9.14, 3.43], [4.17, 9.94, 0.06], [1.77, 1.42, 8.34], [4.72, 5.1, 0.93]], "N": [[2.53, 7.15, 3.93], [0.77, 1.81, 10.42], [7.04, 5.49, 4.8], [3.89, 1.74, 7.96], [7.06, 9.69, 6.19], [6.14, 1.13, 9.43], [5.59, 2.11, 3.29], [9.8, 3.08, 1.32], [9.53, 3.76, 5.98], [4.11, 2.94, 5.13], [8.5, 7.03, 6.61], [5.16, 8.96, 3.54], [9.82, 9.54, 6.8], [8.24, 3.11, 3.55], [7.44, 1.1, 1.25], [9.05, 9.64, 2.15], [0.38, 7.71, 1.47], [5.95, 6.7, 0.53], [5.91, 4.17, 6.97], [1.99, 7.97, 6.67], [7.27, 5.81, 8.89], [2.82, 5.24, 5.86], [8.08, 8.64, 8.6], [9.71, 5.46, 3.16], [8.65, 7.45, 0.22], [3.0, 0.48, 10.08], [10.08, 1.31, 4.46], [4.74, 5.13, 2.96], [5.35, 0.45, 5.5], [0.63, 0.9, 2.15], [7.58, 1.91, 5.81]], "O": [[10.53, 9.69, 0.04], [3.31, 0.44, 3.84], [1.95, 2.78, 3.46], [8.48, 3.25, 8.76], [7.32, 7.47, 2.62], [4.11, 9.5, 6.81], [6.57, 9.7, 0.24], [1.61, 4.87, 2.42], [10.77, 7.79, 9.21], [7.77, 4.98, 1.46], [10.22, 5.05, 8.13], [0.33, 6.46, 5.15], [2.45, 6.31, 8.79], [2.77, 9.64, 1.54], [3.09, 6.04, 0.4], [5.72, 3.19, 0.69], [5.02, 9.32, 9.13], [1.56, 0.88, 6.31], [4.82, 0.85, 1.06], [5.18, 7.03, 8.19], [0.96, 10.34, 8.44], [7.57, 0.07, 3.8], [1.31, 9.79, 4.4], [2.93, 3.28, 0.47], [2.7, 8.61, 10.02], [5.36, 7.43, 5.63], [8.74, 0.43, 9.87], [0.66, 5.15, 10.6], [10.57, 2.28, 8.16], [2.04, 3.48, 8.11], [4.54, 4.12, 9.43]], "Si": [[1.98, 6.72, 5.56], [8.33, 8.76, 6.86], [9.78, 8.55, 1.08], [8.92, 4.18, 2.37], [7.19, 0.38, 10.54], [8.99, 2.46, 5.0], [4.49, 1.43, 4.38], [7.55, 6.59, 1.19], [7.06, 0.38, 5.34], [5.98, 1.88, 1.71], [9.76, 3.58, 7.64]]}}, "density": {"method": "The volume that VASP's r²SCAN+rVV10 gave after the learned potential's quench.", "known_error": "It was 4% from the measured density (root mean square) in 45 oxide glasses and dense films.", "g_per_cm3": 7.94}, "thermal_conductivity": {"method": "Calculated by the harmonic theory of Allen and Feldman, in r²SCAN+rVV10 without spin, by our plane-wave PAW DFT code. That relaxed the cell's atoms again at its volume, to 0.003 eV/Å, and found its force constants by perturbation theory, at 500 eV and Γ. They were interpolated to 4×4×4 wavevectors, with the long-ranged forces of the Born charges. A mode's diffusivity sums its couplings to the others by the heat flux, and we gave that sum's delta function a Gaussian's standard deviation of 1.3 meV, which is four spacings of the lower half of the modes. The modes have Bose–Einstein statistics, and the structure is frozen at every temperature. Anharmonicity, the long free paths of sound waves, any electrons' heat and a film's interfaces are left out.", "known_error": "It usually reads low, and it failed its check on films. For about 55 bulk oxide glasses at room temperature, it gave a median 0.8 of the measured value, and 0.65 to 1.1 for eight in ten. About a quarter of those were measured as diffusivities, which we multiplied by our own heat capacities. For 19 oxide and nitride films the median was 0.8 too, but that range was 0.5 to 1.6, and it predicted the changes between one laboratory's films no better than assuming none. In–Zn and In–Ga–Zn oxides read 0.45 to 0.75, and no oxide of Hf or Zr could be checked. Other temperatures are nearly unchecked, and the cold values can be much lower still, as Si₃N₄'s was at 100 K.", "at_300_k_w_per_m_k": 0.698, "along_x_y_and_z_at_300_k_w_per_m_k": [0.696, 0.693, 0.705], "by_temperature_w_per_m_k": {"100 K": 0.341, "150 K": 0.465, "200 K": 0.564, "250 K": 0.641, "300 K": 0.698, "400 K": 0.774, "500 K": 0.818, "600 K": 0.845}}, "dielectric_response": {"method": "Perturbation theory in r²SCAN+rVV10 by our DFT code, on a shifted 2×2×2 mesh, with the ions' part from the harmonic modes at Γ. One soft mode can dominate that part in a cell.", "known_error": "These weren't themselves checked against measurements. In 356 oxide cells both constants were a median 2% above those of a method in VASP, whose static constant erred by about 25% against measured oxides. That one was 1.6 to 1.8 times too high for five of nine films with much La or Zr, and only 0.4 to 0.6 of the four highest measured constants, those of Nb₂O₅, SrTa₂O₆, LaLuO₃ and a bismuth borate.", "electronic_dielectric_constant": 5.03, "static_dielectric_constant": 17.6, "mean_born_charges_e": {"Al": 2.86, "Hf": 4.69, "N": -2.9, "O": -2.49, "Si": 3.44}}, "run_times": ["r²SCAN+rVV10 relaxation, perturbation theory with a field and Allen–Feldman sums in our DFT code (101 atoms): 770 s on 16 vCPUs (AMD EPYC)."]}